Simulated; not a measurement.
{"formula": "Sc4Ni2RhGa", "space_group": "R-3m", "property": "electric field gradients and quadrupole couplings", "method": {"name": "r²SCAN", "program": "our DFT code", "known_error": "In our tests on 74 crystals, none a known magnet or with a U, 83 quadrupole couplings lay typically 10% from the measured ones, but small ones can be far off, and in four salts with nearly degenerate d orbitals Fe's Mössbauer splittings were mostly 1.6 to 3 times too large."}, "notes": ["The gradients are for atoms at rest. Vzz is the tensor's principal value of largest size. A coupling is the size of eQVzz/h, for the isotope's tabulated quadrupole moment Q (Stone, IAEA, INDC(NDS)-0833, 2021). A site's number counts its element's sites in the structure's order.", "The gradient at Ni is less sure than the known error says. In our repeats of gradients over 0.3 × 10²¹ V/m² that passed our other checks, our DFT code's and VASP's sizes differed by over a quarter at 17 of 48 sites of Ni and 12 of 44 of Ir, against 4% of all others.", "The gradients are those of the magnetic state, whose order, uneven filling of the orbitals or slight distortion can give a site a gradient or an asymmetry that the structure's symmetry forbids. Where it makes a site's atoms differ, the largest is given. An NQR line leaves out the hyperfine field of that order, which would split it."], "caution": "Some of these results are doubtful; see the notes after them.", "structure": {"cell": {"a": 4.546, "c": 22.371}, "sites": [["Sc", "6c", 0, 0, 0.1217], ["Sc", "6c", 0, 0, 0.3726], ["Ni", "6c", 0, 0, 0.2485], ["Rh", "3a", 0, 0, 0], ["Ga", "3b", 0, 0, 0.5]], "relaxed_in": "r²SCAN", "starting_structure": "a calculated one from the Alexandria database"}, "values": {"sites": {"Sc1": {"Vzz_1e21_V_per_m2": -0.81, "asymmetry": 0.0, "isotope": "45Sc", "quadrupole_coupling_size_MHz": 4.3, "highest_NQR_line_MHz": 0.921}, "Sc2": {"Vzz_1e21_V_per_m2": 0.67, "asymmetry": 0.0, "isotope": "45Sc", "quadrupole_coupling_size_MHz": 3.57, "highest_NQR_line_MHz": 0.766}, "Ni": {"Vzz_1e21_V_per_m2": -0.18, "asymmetry": 0.0, "isotope": "61Ni", "quadrupole_coupling_size_MHz": 0.698, "highest_NQR_line_MHz": 0.349}, "Rh": {"Vzz_1e21_V_per_m2": 0.36, "asymmetry": 0.0}, "Ga": {"Vzz_1e21_V_per_m2": -0.8, "asymmetry": 0.0, "Vzz_axis": "along c (towards a neighbouring Sc)", "isotope": "69Ga", "quadrupole_coupling_size_MHz": 3.29, "highest_NQR_line_MHz": 1.64}}}, "ground_state": {"method": "r²SCAN", "program": "our DFT code", "energy_above_hull_meV_per_atom": 31, "magnetic_order": "antiferromagnetic"}, "notes_on_the_results": {"notes": ["By Löwdin's projections, Ga's p orbital along the axis of Vzz holds 1.02 electrons, and the two across it 0.99 each on average. These counts move charge from anions to cations, so they compare only between sites with like neighbours, and to about 0.03 electron. In our tests an imbalance of under 0.2 electron followed the gradient poorly.", "At Sc1, Sc2, Ni and Rh, a coarser mesh of k-points may change the gradient by up to a quarter, or by 0.04 × 10²¹ V/m² where it is small.", "The remaining notes are on the crystal's structure and ground state.", "Only some starts reach its moments, and DFT often gives such a metal moments that the real one lacks, so this one's may not be real."]}, "run_times": {"this_property": ["Our DFT code, r²SCAN single point with electric field gradients, 2 runs (8 atoms, spin-polarised): 52 s (1,372 k-points) and 97 s (2,916 k-points) on 16 vCPUs (AMD EPYC).", "Our DFT code, r²SCAN single point (8 atoms, 864 k-points, spin-polarised): 51 s on 16 vCPUs (AMD EPYC).", "Together these used 53 vCPU-minutes."]}}